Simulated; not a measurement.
{"formula": "HfTiAu6", "space_group": "C2/m", "property": "magnetic ground state among collinear orders", "method": {"name": "r²SCAN", "program": "dft", "known_error": "On metals with no moment on V to Ni or in an f shell in our tests, it told rightly whether a magnet has a net moment or is an antiferromagnet in 4 of 7, gave moments to 7 of 18 that have no magnetic order, and made weak magnets' moments several times too large. Its competing phases and elements may have used any of our builds. Put on one zero, their energies agreed within 0.13 meV per atom in nine of ten, but about one magnetic run in fifty ended in another state."}, "notes": ["The moments are spins alone, and a site's is that within a sphere whose radius is about 0.4 of its atom's shortest bond.", "The values with spin–orbit coupling rest on a further run, with no atom moved and the spins started along c. All the others leave it out.", "r²SCAN can give a metal moments that are too large, or that the real one lacks, and can choose the wrong order."], "caution": "Some of these results are doubtful; see the notes after them.", "structure": {"cell": {"a": 8.865, "b": 4.255, "c": 8.483, "beta": 118.67}, "sites": [["Hf", "2a", 0, 0, 0], ["Ti", "2c", 0, 0, 0.5], ["Au", "4i", 0.2485, 0, 0.8708], ["Au", "4i", 0.2511, 0, 0.3785], ["Au", "4i", 0.4989, 0, 0.2509]], "relaxed_in": "r²SCAN", "starting_structure": "a calculated one from the Alexandria database"}, "values": {"magnetic_order": "antiferromagnetic", "kind_of_order_is_decided_in_this_method": true, "net_moment_μB_per_formula_unit": 0.0, "site_moments_μB": {"Ti": [0.7, -0.7]}, "with_spin_orbit": {"sizes_of_spin_moments_μB": {"Ti": 0.63}}, "without_it_on_the_same_k_points": {"sizes_of_spin_moments_μB": {"Ti": 0.68}}, "list_of_orders": [{"order": "the ground state's order (spins opposed in none of the Ti–Ti pairs at 4.25 Å, all at 4.92 Å and none at 7.75 Å)", "energy_meV_per_magnetic_atom": -10.4}, {"order": "spins opposed in none of the Ti–Ti pairs at 4.25 Å, none at 4.92 Å and all at 7.75 Å", "energy_meV_per_magnetic_atom": -9.2}, {"order": "spins opposed in none of the Ti–Ti pairs at 4.25 Å, all at 4.92 Å and all at 7.75 Å", "energy_meV_per_magnetic_atom": -5.0}, {"order": "spins opposed in all of the Ti–Ti pairs at 4.25 Å, half at 4.92 Å and half at 7.75 Å", "energy_meV_per_magnetic_atom": -4.7}, {"order": "parallel spins", "energy_meV_per_magnetic_atom": 0}]}, "ground_state": {"method": "r²SCAN", "program": "dft", "energy_above_hull_meV_per_atom": 78}, "notes_on_the_results": {"notes": ["By their coarse meshes of k-points, the list's energies can be several meV off.", "Spins are parallel out to 4.25 Å, and opposed in all of the Ti–Ti pairs at 4.92 Å.", "This is the lowest state found from six collinear starts. The list's distances and energies, per Ti, are from rougher runs with fewer k-points, on the structure relaxed from parallel spins. With the full k-points, and relaxed only where that promised a gain, this state lies 5.1 meV per Ti below parallel spins. Relaxing this order promised next to no gain, so its structure is the one to which the parallel start relaxed. The list leaves out the state without moments, which lies at +23."]}}